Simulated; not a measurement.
{"formula": "Hf2ON2", "space_group": "P1", "property": "refractive index and optical absorption", "method": {"name": "r²SCAN by independent particles, moved to HSE06's gap, without excitons, local fields, phonons or spin–orbit coupling", "program": "dft", "known_error": "In our tests on 54 crystals with direct gaps over 1.2 eV, it missed the refractive index measured below the gap by 3% on average, while Abbe numbers were about a quarter too high, and absorption near the edge was often only half the measured."}, "notes": ["The onsets share the error of HSE06's gap. In our tests on 150 semiconductors to which it gave 1 to 4 eV, HSE06 missed the measured gap by 0.3 eV on average, and was up to about 1 eV too narrow in ionic ones.", "The remaining notes are on the crystal's structure and ground state.", "The gap in r²SCAN is typically 20 to 30% too narrow, by our tests."], "caution": "The crystal's structure or ground state is in some doubt; see the notes after the results.", "structure": {"cell": {"a": 8.682, "b": 8.699, "c": 8.715, "alpha": 109.53, "beta": 109.33, "gamma": 109.4}, "sites": [["Hf", "1a", 0, 0, 0], ["Hf", "1a", -0.0002, 0.5111, 0.5013], ["Hf", "1a", 0.0284, 0.7942, 0.2468], ["Hf", "1a", 0.2052, 0.2607, 0.4673], ["Hf", "1a", 0.2461, 0.4825, 0.2152], ["Hf", "1a", 0.2499, 0.9812, 0.7136], ["Hf", "1a", 0.2858, 0.76, 0.0416], ["Hf", "1a", 0.4604, 0.7224, 0.7481], ["Hf", "1a", 0.4809, 0.0028, 0.4947], ["Hf", "1a", 0.4975, 0.5075, 0.9864], ["Hf", "1a", 0.531, 0.2892, 0.2517], ["Hf", "1a", 0.7047, 0.2574, 0.9649], ["Hf", "1a", 0.7442, 0.038, 0.2831], ["Hf", "1a", 0.7493, 0.5411, 0.7844], ["Hf", "1a", 0.7924, 0.7573, 0.5341], ["Hf", "1a", 0.9746, 0.2288, 0.7531], ["O", "1a", 0.2227, 0.7429, 0.7688], ["O", "1a", 0.268, 0.2372, 0.2302], ["O", "1a", 0.5278, 0.5605, 0.2809], ["O", "1a", 0.7193, 0.9547, 0.4807], ["O", "1a", 0.7272, 0.7833, 0.7663], ["O", "1a", 0.7429, 0.2796, 0.7303], ["O", "1a", 0.7745, 0.271, 0.2263], ["O", "1a", 0.9627, 0.2515, 0.0191], ["N", "1a", 0.0025, 0.2791, 0.5441], ["N", "1a", 0.0335, 0.7725, 0.9813], ["N", "1a", 0.037, 0.0208, 0.7711], ["N", "1a", 0.2239, 0.4723, 0.9564], ["N", "1a", 0.2329, 0.5185, 0.4636], ["N", "1a", 0.261, 0.7389, 0.2733], ["N", "1a", 0.2726, 0.0588, 0.5146], ["N", "1a", 0.454, 0.2368, 0.974], ["N", "1a", 0.4671, 0.4638, 0.7256], ["N", "1a", 0.4903, 0.0495, 0.2664], ["N", "1a", 0.5128, 0.9741, 0.738], ["N", "1a", 0.5411, 0.7812, 0.0308], ["N", "1a", 0.7557, 0.496, 0.5317], ["N", "1a", 0.7708, 0.5379, 0.0422], ["N", "1a", 0.9521, 0.0007, 0.2223], ["N", "1a", 0.9842, 0.7344, 0.4539]], "relaxed_in": "r²SCAN", "starting_structure": "a calculated one from the Materials Project"}, "values": {"refractive_index_at_long_wavelengths": 2.49, "electronic_permittivity": 6.2, "refractive_index_at_589_nm": 2.59, "refractive_index_at_589_nm_by_polarisation": {"at 38° from a": 2.57, "at 17° from c": 2.6, "at 28° from b": 2.61}, "birefringence_at_long_wavelengths": 0.035, "birefringence_at_589_nm": 0.042, "abbe_number": 20, "onset_of_direct_absorption_at_1_per_μm_eV": 3.6, "onset_above_band_gap_eV": 0.57, "onset_of_direct_absorption_at_10_per_μm_eV": 4.16, "direct_absorption_at_589_nm_per_μm": 0, "efficiency_of_an_ideal_solar_cell_0.5_μm_thick_by_direct_absorption_percent": 1.3}, "ground_state": {"method": "r²SCAN", "program": "dft", "energy_above_hull_meV_per_atom": 11, "magnetic_order": "none"}, "notes_on_the_results": {"notes": ["Every transition is moved up by 0.74 eV, which makes the least direct gap 3.17 eV, as in HSE06. The band gap in HSE06 is 3.03 eV, and without phonons nothing is absorbed between the two.", "The transition across r²SCAN's least direct gap, at Γ, is weak: its Kane energy 2|p|²/m is 0.02 eV, as a mean over polarisations. The first transition at that point whose mean Kane energy is 1 eV or more lies 1.51 eV higher.", "Direct absorption that is under 1 per μm, but can still matter in a thick piece, begins at the least direct gap of 3.17 eV.", "Some polarisation reaches 1 per μm at 3.45 eV, and at 3.72 eV all of them do, a spread of 0.27 eV. The first polarisation lies at 23° from b and the last at 16° from a, 61° apart.", "Up to 10 eV, the mean ε₂, smoothed by 0.1 eV, has a peak of 7.4 at 5.2 eV.", "Sunlight (AM1.5G) offers 1.7 mA/cm² above the band gap of 3.03 eV, of which a film 500 nm thick on a mirror, with no reflection at its front, absorbs 0.5 by direct transitions. With only the radiative loss of a perfect absorber with that gap, a film's efficiency would be 1.3%.", "The remaining notes are on the crystal's structure and ground state.", "The crystal lies 11 meV per atom above another structure of this formula, one from the Materials Project in space group P1 too but with its atoms arranged differently."]}, "run_times": {"this_property": ["HSE06 single point with band energies (40 atoms, 3×3×3 k-mesh, bands at 9 k-points): 4.1 min on 32 vCPUs (Intel Xeon).", "r²SCAN single point with independent-particle optics (40 atoms, 48 k-points, 464 bands, k·p interpolation between the k-points): 4.1 min on 16 vCPUs (Intel Xeon).", "r²SCAN single point with independent-particle optics (40 atoms, 48 k-points, 1 k-point for the optics, 135 empty bands): 81 s on 16 vCPUs (AMD EPYC).", "Together these used 3.7 vCPU-hours."]}}